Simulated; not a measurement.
{"material": "amorphous SiO₂/largely crystalline HfO₂ with an oxide layer of 75% Be and 25% Ge", "family": "dipole layers between amorphous silica and largely crystalline hafnia", "design": {"dopant": "Be", "codopant": "Ge", "share": 25}, "added_cations_1e14_per_cm2": {"Be": 5.44, "Ge": 1.81}, "method": "Learned potentials made this structure. NEP89 quenched the two films, and PET-MAD relaxed them, and then, with every mass set to 25 u, melted the middle of the stack at 5000 K, held it at 3200 K for 4.5 ps, cooled it to 1400 K in 9 ps and then to 100 K, and relaxed it. r²SCAN at 500 eV (PAW, Γ point, dipole correction) then relaxed it for up to 12 steps, towards 0.12 eV/Å. Atoms tagged 0 stayed where the potentials put them, and those tagged 2 moved as one body. The undoped stacks' and crystalline oxides' values were calculated beforehand in the DFT code, with the same PAW files. A threshold shift is the vacuum step of a blank, which is the same stack with a layer of HfO₂, less this stack's.", "check_against_measurements": "This method missed its check: for six elements, differences between mean shifts were 0.32 V off, where 0.25 was allowed and predicting no change gives 0.44. That supports a large change's direction, and not its size. The other quantities are unchecked. No measured shift was compared for Be. No measured shift was compared for Ge.", "limits": "There is no silicon channel, gate metal or fixed charge, and the layer was put at the interface by hand. The potentials have no explicit long-range electrostatics. PET-MAD's energies favour large dipoles more than r²SCAN's do, so it probably exaggerates differences between layers. The slab's free faces can set its gap. The melt's height is fixed by an assumed volume for each oxide, which the added thickness mostly repeats.", "note": "This is one small glass. Its step scatters from glass to glass by 0.6 to 1.2 V, depending on the layer, so only the mean of many is a prediction. A state's shares are as the DFT code divides it among the atoms, and another division would give other shares.", "zero_of_the_shifts": "The blank only adds HfO₂ to HfO₂, which should shift nothing, yet its vacuum step lies 0.26 ± 0.05 V from that of the stack with no layer, for an unknown cause. So the zero of these shifts is unsure by about that much, and those from the blank were mostly more negative than the measured ones.", "threshold_shift_of_all_cells_V": {"mean": 0.095, "standard_error": 0.079, "cells": 124, "mean_from_the_stack_with_no_layer": 0.355}, "r2SCAN": {"vacuum_step_hafnia_less_silica_eV": -2.871, "slab_gap_eV": 2.82, "highest_filled_state_shares": {"O": 0.95, "Si": 0.03, "Hf": 0.0, "Ge": 0.0, "Be": 0.01}, "lowest_empty_state_shares": {"O": 0.39, "Si": 0.0, "Hf": 0.61, "Ge": 0.0, "Be": 0.0}, "threshold_shift_V": 1.283, "largest_force_left_eV_per_angstrom": 0.104, "dopants": {"Be": {"effective_coordination_number": 3.16, "oxygen_bond_angstrom": 1.589, "share_of_its_oxygens_on_Si": 0.37, "share_of_its_oxygens_on_Hf": 0.68}, "Ge": {"effective_coordination_number": 3.94, "oxygen_bond_angstrom": 1.752, "share_of_its_oxygens_on_Si": 0.5, "share_of_its_oxygens_on_Hf": 0.38}}, "Si_O_Si_bridges": 42, "oxygens_on_one_Si": 12, "O_O_bonds": 0}, "structure_from_the_learned_potentials": {"cell_angstrom": [10.5, 10.5, 28.0], "elements": "O Si O O Si O O O O O O O Si Si O O Si Si O O Si O O O O O O Si Si O Si Si O Si Si Si O Si O O O Si Si O O O O O Si Si O O Si Si O O O O O O Si O O O O Si O O O O Si O O O O Hf O O Hf O O O O O O O Hf O O O O O O Hf O O O O Hf O O O Hf Hf O O Hf Hf O O O O O O O O Hf O Hf O Hf Hf O Hf O Hf O Hf O Hf Hf O Hf O O Hf O Hf Hf O O Hf O Hf O Ge Be O O Be Be O O O O O Ge Be Be O O Be", "tags": "111010100010011100000100100111111011000101011111000100100001010010110010122222112211112221212122112212111122211111121222122221212111212122211211111111111111111111", "positions_angstrom": [[4.63, 4.224, 10.196], [2.894, 10.201, 11.619], [0.2, 1.932, 10.924], [10.174, 3.996, 5.224], [6.032, 0.445, 14.224], [6.128, 1.006, 5.702], [4.898, 1.851, 9.388], [4.032, 7.667, 8.326], [0.287, 7.834, 7.54], [8.171, 8.088, 7.89], [6.834, 7.098, 15.4], [9.475, 1.37, 5.616], [5.433, 10.312, 6.597], [3.892, 3.167, 9.18], [9.908, 8.59, 9.868], [7.463, 0.914, 10.153], [9.619, 8.668, 8.29], [2.504, 10.096, 6.858], [2.319, 4.42, 5.603], [2.261, 8.677, 6.056], [0.765, 8.012, 5.996], [7.166, 6.93, 10.076], [1.303, 0.606, 6.485], [10.314, 9.224, 5.385], [8.664, 6.07, 12.356], [5.412, 8.695, 6.279], [7.575, 3.194, 5.526], [10.096, 1.991, 12.45], [7.191, 8.048, 14.138], [6.143, 5.392, 11.954], [7.22, 6.512, 11.646], [7.281, 1.492, 11.699], [10.498, 4.175, 9.724], [4.936, 7.294, 7.022], [5.521, 3.978, 11.522], [1.108, 3.172, 10.416], [6.409, 2.52, 7.829], [6.594, 1.3, 8.89], [6.242, 6.45, 7.469], [2.342, 2.697, 9.459], [8.523, 5.543, 8.448], [0.748, 8.434, 10.81], [10.264, 0.127, 6.269], [6.838, 3.014, 11.398], [1.892, 3.788, 11.722], [6.734, 9.521, 14.502], [9.63, 3.49, 12.743], [6.797, 7.766, 12.607], [9.132, 2.937, 5.933], [0.816, 5.0, 5.857], [6.099, 10.469, 8.079], [1.93, 7.686, 9.944], [6.217, 2.586, 6.203], [9.75, 4.507, 8.322], [3.075, 9.514, 13.063], [9.269, 3.171, 7.537], [0.504, 5.069, 7.455], [4.152, 6.164, 6.145], [0.719, 6.55, 5.292], [3.869, 9.36, 10.568], [3.755, 4.588, 6.376], [4.608, 3.456, 12.711], [2.544, 9.824, 8.45], [3.454, 4.271, 7.939], [0.313, 7.686, 12.14], [7.463, 6.754, 8.461], [6.621, 4.404, 18.783], [0.608, 1.327, 13.484], [3.888, 0.28, 6.456], [4.923, 3.544, 5.877], [3.139, 8.59, 9.329], [9.679, 10.195, 7.732], [0.844, 2.212, 18.388], [2.705, 2.459, 20.756], [10.48, 2.451, 20.95], [4.11, 7.7, 21.246], [2.738, 0.702, 22.707], [7.989, 0.703, 22.707], [10.143, 4.271, 16.562], [1.836, 0.609, 15.843], [10.473, 5.947, 20.955], [7.983, 4.202, 22.721], [9.195, 4.173, 19.076], [6.713, 7.495, 18.363], [3.653, 0.735, 18.972], [4.302, 5.95, 17.236], [9.356, 4.198, 21.246], [2.734, 4.199, 22.716], [0.299, 0.696, 22.765], [6.734, 1.43, 15.326], [2.697, 5.945, 20.758], [8.789, 5.802, 16.988], [7.947, 5.945, 20.76], [7.928, 5.937, 18.704], [7.956, 2.461, 20.76], [10.48, 9.446, 20.947], [6.15, 2.09, 17.915], [3.867, 7.749, 19.067], [1.447, 2.45, 22.338], [7.986, 7.698, 22.711], [0.904, 8.675, 15.146], [5.545, 7.705, 22.776], [5.154, 7.801, 16.83], [0.25, 1.068, 16.905], [1.345, 4.89, 17.539], [8.662, 1.15, 12.432], [4.11, 4.202, 21.245], [6.698, 2.453, 22.343], [5.226, 9.45, 20.954], [3.868, 2.58, 16.963], [8.664, 0.649, 18.945], [8.833, 2.479, 16.84], [0.688, 9.902, 18.132], [3.729, 4.226, 19.116], [4.563, 0.349, 14.946], [0.295, 7.699, 22.77], [5.302, 4.099, 17.283], [5.549, 0.702, 22.768], [9.361, 7.696, 21.243], [5.542, 4.202, 22.774], [7.89, 9.245, 18.508], [4.115, 0.704, 21.242], [2.734, 7.698, 22.713], [6.693, 5.951, 22.346], [5.231, 2.454, 20.953], [7.907, 2.585, 18.675], [5.223, 5.953, 20.959], [2.539, 9.311, 18.672], [2.704, 9.449, 20.757], [2.666, 6.002, 18.526], [2.802, 9.433, 14.944], [9.243, 8.651, 16.985], [1.446, 9.446, 22.338], [2.724, 2.667, 14.323], [7.956, 9.449, 20.758], [2.712, 2.537, 18.62], [0.292, 4.197, 22.772], [9.366, 0.698, 21.24], [6.696, 9.45, 22.34], [4.064, 7.902, 15.235], [1.39, 7.584, 18.318], [1.442, 5.946, 22.342], [9.272, 7.746, 19.162], [4.945, 0.784, 16.938], [9.274, 0.298, 15.552], [3.001, 2.758, 12.663], [9.6, 7.265, 12.814], [9.11, 4.997, 14.835], [8.895, 8.132, 14.082], [1.444, 1.932, 14.664], [7.785, 5.578, 15.677], [6.138, 0.811, 12.661], [1.368, 9.897, 11.131], [0.533, 2.762, 15.705], [3.733, 9.506, 17.066], [6.294, 9.772, 17.384], [9.763, 9.085, 15.342], [10.492, 8.329, 18.111], [9.133, 4.73, 13.31], [3.216, 1.265, 11.726], [6.594, 4.583, 16.011], [8.197, 1.467, 15.749]]}, "structure_after_r2SCAN": {"cell_angstrom": [10.5, 10.5, 28.0], "elements": "O Si O O Si O O O O O O O Si Si O O Si Si O O Si O O O O O O Si Si O Si Si O Si Si Si O Si O O O Si Si O O O O O Si Si O O Si Si O O O O O O Si O O O O Si O O O O Si O O O O Hf O O Hf O O O O O O O Hf O O O O O O Hf O O O O Hf O O O Hf Hf O O Hf Hf O O O O O O O O Hf O Hf O Hf Hf O Hf O Hf O Hf O Hf Hf O Hf O O Hf O Hf Hf O O Hf O Hf O Ge Be O O Be Be O O O O O Ge Be Be O O Be", "tags": "111010100010011100000100100111111011000101011111000100100001010010110010122222112211112221212122112212111122211111121222122221212111212122211211111111111111111111", "positions_angstrom": [[4.546, 4.244, 10.236], [2.841, 10.264, 11.584], [0.151, 1.978, 10.979], [10.174, 3.996, 5.224], [5.866, 0.571, 14.191], [6.128, 1.006, 5.702], [4.885, 1.878, 9.389], [4.032, 7.667, 8.326], [0.287, 7.834, 7.54], [8.171, 8.088, 7.89], [6.696, 7.229, 15.334], [9.475, 1.37, 5.616], [5.433, 10.312, 6.597], [3.86, 3.177, 9.186], [9.888, 8.587, 9.871], [7.435, 0.958, 10.182], [9.619, 8.668, 8.29], [2.504, 10.096, 6.858], [2.319, 4.42, 5.603], [2.261, 8.677, 6.056], [0.765, 8.012, 5.996], [7.124, 6.947, 10.063], [1.303, 0.606, 6.485], [10.314, 9.224, 5.385], [8.581, 6.184, 12.37], [5.412, 8.695, 6.279], [7.575, 3.194, 5.526], [10.007, 2.076, 12.481], [7.049, 8.178, 14.073], [6.072, 5.461, 11.976], [7.137, 6.582, 11.634], [7.2, 1.569, 11.699], [10.466, 4.184, 9.736], [4.936, 7.294, 7.022], [5.456, 4.04, 11.547], [1.076, 3.193, 10.428], [6.409, 2.52, 7.829], [6.594, 1.3, 8.89], [6.242, 6.45, 7.469], [2.306, 2.711, 9.473], [8.523, 5.543, 8.448], [0.725, 8.475, 10.813], [10.264, 0.127, 6.269], [6.783, 3.095, 11.4], [1.852, 3.838, 11.724], [6.536, 9.625, 14.481], [9.577, 3.591, 12.761], [6.683, 7.869, 12.544], [9.132, 2.937, 5.933], [0.816, 5.0, 5.857], [6.099, 10.469, 8.079], [1.925, 7.712, 9.985], [6.217, 2.586, 6.203], [9.75, 4.507, 8.322], [2.938, 9.594, 13.05], [9.269, 3.171, 7.537], [0.504, 5.069, 7.455], [4.152, 6.164, 6.145], [0.719, 6.55, 5.292], [3.839, 9.402, 10.579], [3.755, 4.588, 6.376], [4.571, 3.503, 12.758], [2.544, 9.824, 8.45], [3.454, 4.271, 7.939], [0.26, 7.784, 12.174], [7.463, 6.754, 8.461], [6.41, 4.609, 18.74], [0.47, 1.383, 13.547], [3.888, 0.28, 6.456], [4.923, 3.544, 5.877], [3.136, 8.596, 9.333], [9.679, 10.195, 7.732], [0.604, 2.4, 18.364], [2.433, 2.666, 20.726], [10.207, 2.658, 20.921], [3.837, 7.907, 21.216], [2.465, 0.909, 22.677], [7.717, 0.909, 22.678], [9.962, 4.411, 16.552], [1.702, 0.773, 15.915], [10.201, 6.154, 20.926], [7.711, 4.408, 22.692], [8.969, 4.366, 19.059], [6.516, 7.689, 18.308], [3.397, 0.94, 18.938], [4.125, 6.178, 17.227], [9.084, 4.404, 21.217], [2.461, 4.406, 22.687], [0.026, 0.903, 22.736], [6.559, 1.569, 15.282], [2.424, 6.152, 20.729], [8.611, 5.969, 16.958], [7.674, 6.152, 20.731], [7.727, 6.138, 18.658], [7.684, 2.668, 20.731], [10.208, 9.652, 20.918], [5.937, 2.283, 17.865], [3.61, 7.952, 19.096], [1.175, 2.657, 22.309], [7.714, 7.905, 22.682], [0.719, 8.844, 15.156], [5.272, 7.912, 22.746], [5.004, 7.998, 16.73], [0.062, 1.228, 16.883], [1.186, 5.021, 17.546], [8.559, 1.258, 12.484], [3.837, 4.408, 21.216], [6.426, 2.66, 22.314], [4.954, 9.657, 20.925], [3.656, 2.786, 16.939], [8.434, 0.85, 18.932], [8.634, 2.651, 16.811], [0.452, 10.077, 18.14], [3.516, 4.43, 19.099], [4.392, 0.484, 14.907], [0.022, 7.906, 22.741], [5.093, 4.307, 17.241], [5.277, 0.908, 22.739], [9.089, 7.903, 21.214], [5.27, 4.408, 22.745], [7.676, 9.45, 18.445], [3.843, 0.91, 21.213], [2.462, 7.905, 22.684], [6.421, 6.157, 22.317], [4.958, 2.661, 20.924], [7.682, 2.781, 18.631], [4.95, 6.16, 20.93], [2.327, 9.506, 18.629], [2.432, 9.656, 20.728], [2.47, 6.207, 18.49], [2.623, 9.582, 14.914], [9.034, 8.822, 16.939], [1.174, 9.653, 22.309], [2.61, 2.749, 14.308], [7.684, 9.656, 20.729], [2.471, 2.76, 18.574], [0.02, 4.404, 22.743], [9.094, 0.904, 21.211], [6.424, 9.657, 22.311], [3.878, 8.052, 15.18], [1.18, 7.768, 18.253], [1.17, 6.152, 22.313], [9.052, 7.945, 19.132], [4.71, 0.982, 16.888], [9.081, 0.472, 15.535], [2.959, 2.822, 12.66], [9.513, 7.39, 12.801], [8.951, 5.109, 14.822], [8.75, 8.3, 14.029], [1.305, 2.08, 14.663], [7.626, 5.714, 15.641], [6.026, 0.893, 12.627], [1.321, 9.962, 11.081], [0.381, 2.93, 15.687], [3.557, 9.655, 17.038], [6.092, 9.975, 17.333], [9.575, 9.264, 15.302], [10.278, 8.525, 18.081], [9.039, 4.832, 13.298], [3.181, 1.323, 11.74], [6.414, 4.752, 15.992], [8.02, 1.649, 15.701]]}, "run_times": ["melt and quench of 2 cells with the learned potential PET-MAD, 64 runs (162 atoms): 2,275 to 5,627 s each on 4 vCPUs (AMD EPYC, Intel Xeon).", "r²SCAN relaxation, 128 runs (162 atoms): 109 to 960 s each on 16 vCPUs (AMD EPYC, Intel Xeon).", "HSE06 single point, 4 runs (162 atoms): 334 to 816 s each on 16 vCPUs (AMD EPYC, Intel Xeon)."]}